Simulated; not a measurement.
{"formula": "Ti4AuC2S", "space_group": "P-6m2", "property": "magnetic ordering temperature, exchange couplings and magnons", "method": {"name": "r²SCAN linear response, with a classical Monte Carlo", "program": "The DFT code and UppASD 6.0.2"}, "notes": ["The spins are turned slightly, with all the electrons free to relax, and the energy is mapped on E = −Σ J e·e over pairs of unit vectors, so a positive J favours parallel spins.", "The model leaves out anisotropy, which can hold a collinear order against a small gain.", "The Curie–Weiss temperature is much rougher than an ordering temperature, and can have the wrong sign where couplings compete.", "A coupling's neighbours are the number of such pairs that an atom of its first site has, on average.", "An element's sites are numbered as they come in the structure.", "The values leave out spin–orbit coupling."], "caution": "Some of these results are doubtful; see the notes after them.", "structure": {"cell": {"a": 3.136, "c": 12.384}, "sites": [["Ti", "2g", 0, 0, 0.3626], ["Ti", "2h", "1/3", "2/3", 0.1787], ["Au", "1a", 0, 0, 0], ["C", "2i", "2/3", "1/3", 0.2687], ["S", "1d", "1/3", "2/3", 0.5]], "relaxed_in": "r²SCAN", "starting_structure": "a calculated one from the Open Quantum Materials Database"}, "values": {"curie_temperature_K": null, "mean_field_temperature_K": 16, "curie_weiss_temperature_K": 16, "model_keeps_the_order": false, "magnon_bandwidth_meV": null, "mean_spins_with_what_they_induce_μB": {"Ti2": 0.17}, "chief_couplings": [{"pair": "Ti2–Ti2", "distance_Å": 3.14, "neighbours": 6, "J_meV": 0.14}, {"pair": "Ti2–Ti2", "distance_Å": 4.43, "neighbours": 1, "J_meV": 0.34}, {"pair": "Ti2–Ti2", "distance_Å": 5.43, "neighbours": 6, "J_meV": 0.17}, {"pair": "Ti2–Ti2", "distance_Å": 5.43, "neighbours": 6, "J_meV": 0.08}, {"pair": "Ti2–Ti2", "distance_Å": 6.27, "neighbours": 6, "J_meV": 0.07}, {"pair": "Ti2–Ti2", "distance_Å": 7.01, "neighbours": 6, "J_meV": 0.05}, {"pair": "Ti2–Ti2", "distance_Å": 7.68, "neighbours": 6, "J_meV": 0.08}, {"pair": "Ti2–Ti2", "distance_Å": 12.38, "neighbours": 2, "J_meV": -0.02}]}, "ground_state": {"method": "r²SCAN", "program": "dft", "energy_above_hull_meV_per_atom": 24, "magnetic_order": "ferromagnetic", "kind_of_order_is_decided_in_this_method": false}, "notes_on_the_results": {"notes": ["No d or f shell in it has a moment of over 0.25 μB, so the model takes the atoms with the largest moments for its spins. Such moments needn't act as rigid spins, so its temperatures may be far off.", "In this calculation it is a metal.", "All of one atom's couplings add up to: Ti2 +4.18 meV. The model fades them out between 12 and 24 Å, and each sum is of the faded ones, though the chief couplings are given whole.", "Cooled in UppASD, the model ends in another collinear order, under 0.01 meV per spin below this order. That gain is 0.2% of the cooled state's energy. In that state the Ti2–Ti2 pairs at 11.50 Å that are parallel in this order have a mean cosine of −1.00, and the Ti2–Ti2 pairs at 13.52 Å that are parallel in this order have a mean cosine of −1.00.", "In a classical Monte Carlo (UppASD) the cooled state orders at 14 K, against 16 K in mean field. Since that state isn't the collinear order that was calculated, only the mean-field figure, which is nearly the same for both, is given as a value. In one direction its order has next to no stiffness, since its layers or chains are hardly coupled or since couplings cancel, and a lone layer or chain of such spins never quite orders. So the Monte Carlo's figure is only an estimate: the temperature at which the order spreads across the finite sample that was simulated, or across one of its layers. Whether and where the real crystal orders would depend on its anisotropy and on quantum fluctuations, which are left out.", "The response is on a k-mesh of 1,024 points, with a smearing of 0.1 eV.", "A metal's distant couplings converge slowly. In our test on 142 metals of up to 16 atoms, by the force theorem, a k-mesh 1.5 times as fine, with the couplings faded out by 36 Å, changed the mean-field temperature by a median 1%. It changed those stiffnesses and magnon speeds that we would give as values by a median 3%, and one in ten by over 14%, and it reversed the order's stability against small turns in 9 of the metals.", "The remaining notes are on the crystal's structure and ground state.", "The magnetic order is undecided, since the lowest states are too close to rank with confidence. DFT often gives a metal weak moments that the real one lacks, so this one's may not be real."]}, "run_times": {"this_property": ["r²SCAN single point (8 atoms, 243 k-points, spin-polarised, light settings): 10 s on 4 vCPUs (AMD EPYC).", "r²SCAN single point with exchange couplings (8 atoms, 1,024 k-points, spin-polarised): 5.0 min on 8 vCPUs (Intel Xeon).", "UppASD, classical Heisenberg Monte Carlo temperature scan with the model's ground state (2 spins and 1,080 couplings per cell, supercells of some thousands of spins): 13 min on 2 vCPUs (AMD EPYC).", "Together these used 66 vCPU-minutes."]}}